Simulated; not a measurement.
{"formula": "K2Co(SeO4)2·2H2O", "space_group": "P-1", "property": "electronic permittivity and Born charges", "method": {"name": "HSE06 perturbation theory, with the ions held, on the structure from r²SCAN+U (U = 2.3 eV on Co), in its magnetic order", "program": "dft", "known_error": "In our tests of HSE06 on 15 magnetic insulators, beside four in which it gave no value or didn't finish, the electronic permittivity was typically 6% from the measured one, and no crystal's mean error was much over 10%, except in two compounds of Eu, whose values were 20 and 51% too high, but no tested crystal was molecular or hydrogen-bonded."}, "notes": ["The indices and the reflectance, at normal incidence, hold well below the gap and above the vibrations, and the polarisability is by Clausius and Mossotti's relation. A single permittivity is a mean over directions, and the single index and the reflectance follow from the mean electronic permittivity. The principal indices are listed lowest first, and the birefringence is their spread.", "Tensors have x along a and y in the plane of a and b, and a Born tensor is that of the atom at its site's listed position, with a row for each direction of the field. An element's sites are numbered in the structure's order.", "The structure's stability wasn't tested in HSE06.", "The remaining notes are on the crystal's structure and ground state.", "In our tests on oxides, the gap in r²SCAN with a U missed measured ones by 0.5 eV on average, and was about as often too wide as too narrow.", "r²SCAN+U can choose the wrong magnetic order, or give one to a crystal that really has none."], "structure": {"cell": {"a": 5.56, "b": 6.56, "c": 7.462, "alpha": 111.35, "beta": 96.77, "gamma": 105.18}, "sites": [["K", "2i", 0.2732, 0.6796, 0.2637], ["Co", "1a", 0, 0, 0], ["H", "2i", 0.1388, 0.9853, 0.6896], ["H", "2i", 0.1484, 0.1508, 0.3884], ["Se", "2i", 0.3673, 0.6957, 0.7748], ["O", "2i", 0.0288, 0.0047, 0.2871], ["O", "2i", 0.1547, 0.7291, 0.9136], ["O", "2i", 0.2661, 0.4263, 0.6128], ["O", "2i", 0.3574, 0.2574, 0.0784], ["O", "2i", 0.4013, 0.8781, 0.6683]], "relaxed_in": "r²SCAN+U (U = 2.3 eV on Co)", "starting_structure": "a measured one from the Crystallography Open Database"}, "values": {"electronic_permittivity": 2.52, "refractive_index": 1.59, "principal_refractive_indices": [1.53, 1.603, 1.625], "birefringence": 0.095, "reflectance_below_the_gap": 0.051, "electronic_polarisability_Å3_per_formula_unit": 19.1, "electronic_permittivity_tensor": [[2.64, -0.03, 0], [-0.03, 2.42, 0.11], [0, 0.11, 2.49]], "born_charges_e": [{"site": "K", "mean": 1.23, "tensor": [[1.15, -0.02, -0.02], [-0.02, 1.35, -0.09], [0, -0.12, 1.18]]}, {"site": "Co", "mean": 2.24, "tensor": [[2.81, -0.01, -0.11], [-0.01, 1.74, 0.28], [-0.03, 0.58, 2.18]]}, {"site": "H1", "mean": 0.61, "tensor": [[1.0, -0.15, 0.01], [-0.28, 0.47, -0.02], [0.05, -0.03, 0.35]]}, {"site": "H2", "mean": 0.59, "tensor": [[0.43, 0.06, 0.05], [0.07, 0.56, 0.28], [0.08, 0.34, 0.79]]}, {"site": "Se", "mean": 3.17, "tensor": [[3.46, -0.13, 0.04], [-0.03, 2.86, 0.36], [-0.06, 0.13, 3.18]]}, {"site": "O1", "mean": -1.09, "tensor": [[-1.15, 0.02, -0.01], [0.11, -0.9, 0.02], [-0.11, 0, -1.21]]}, {"site": "O2", "mean": -1.47, "tensor": [[-1.97, 0.13, 0.54], [0.12, -1.11, -0.13], [0.51, -0.1, -1.33]]}, {"site": "O3", "mean": -1.37, "tensor": [[-1.07, 0.05, 0.01], [0.05, -1.46, -0.61], [0.04, -0.6, -1.58]]}, {"site": "O4", "mean": -1.43, "tensor": [[-1.97, -0.14, -0.56], [-0.14, -1.06, -0.21], [-0.5, -0.19, -1.26]]}, {"site": "O5", "mean": -1.36, "tensor": [[-1.28, 0.19, -0.02], [0.13, -1.59, 0.25], [0.01, 0.28, -1.22]]}]}, "ground_state": {"method": "r²SCAN+U", "program": "dft", "energy_above_hull_meV_per_atom": 0, "magnetic_order": "antiferromagnetic"}, "run_times": {"this_property": ["HSE06 single point (38 atoms, 8 k-points, spin-polarised): 8.4 min on 16 vCPUs (AMD EPYC).", "HSE06 DFPT permittivity and Born charges with their ground state (38 atoms, 8 k-points, further k-points of its own for the field's response, spin-polarised): 8.6 min on 32 vCPUs (AMD EPYC).", "Together these used 6.8 vCPU-hours."]}}